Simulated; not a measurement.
{"formula": "MnSeO4", "space_group": "Pnma", "property": "phonon spectrum", "method": {"name": "harmonic phonons by finite displacements in r²SCAN+U", "program": "The DFT code for the forces and phonopy 4.13 for the interpolation, with our own scripts for the force constants and sums", "known_error": "In our tests of r²SCAN on magnetic insulators, mostly with a U, the highest optical frequency at Γ, without any longitudinal shift, was typically 1% from the measured one and at worst 35% (17 crystals), and the entropy, which lacks the spins' part, up to 22% too low (4)."}, "notes": ["The force constants are from frozen waves at 10 distinct wavevectors, on a superlattice that is at least 17 Å across.", "The LO–TO splitting is from Born charges and ε∞ found by perturbation theory with PBEsol+U, on the crystal as relaxed in PBEsol+U, with a U of 3.9 eV on Mn, so the longitudinal modes and the highest frequency are less sure than the rest.", "The optical frequencies at Γ are without the shift of the longitudinal modes.", "The sums over the modes are given whether or not the crystal survives to each temperature, and leave out anharmonicity, thermal expansion and the spins' part.", "An instability between the calculated wavevectors could be missed, as could a weak one to a uniform strain.", "The Debye temperature is that of a Debye spectrum with the same mean frequency, and can lie far from the usual one, which rests on the sound waves.", "The dispersion's lines are in the reciprocal axes of the conventional cell, and run from Γ up to the wave that doubles the primitive cell. A point with * is interpolated, which is least sure for the lowest branches, and can make a real mode imaginary. At ζ = 0 the longitudinal modes have their shift for that direction.", "Wavevectors q are in the reciprocal axes of the conventional cell.", "The remaining notes are on the crystal's structure and ground state.", "In our tests on oxides of divalent Mn or Ni, the gap in r²SCAN with a U was mostly too narrow, by up to 1.8 eV.", "r²SCAN+U can choose the wrong magnetic order, or give one to a crystal that really has none."], "structure": {"cell": {"a": 9.292, "b": 7.007, "c": 4.998}, "sites": [["Mn", "4a", 0, 0, 0], ["Se", "4c", 0.181, 0.25, 0.4815], ["O", "4c", 0.1236, 0.25, 0.7954], ["O", "4c", 0.3603, 0.25, 0.4575], ["O", "8d", 0.1263, 0.0541, 0.3363]], "relaxed_in": "r²SCAN+U (U = 1.7 eV on Mn)", "starting_structure": "a measured one from the Crystallography Open Database"}, "values": {"has_imaginary_modes": false, "highest_frequency_cm-1": 939, "optical_frequencies_at_gamma_cm-1": [48, 66, 74, 83, 95, 99, 107, 112, 117, 119, 123, 127, 136, 138, 149, 153, 156, 161, 185, 189, 190, 191, 192, 202, 207, 208, 231, 244, 257, 269, 278, 291, 303, 316, 341, 342, 348, 374, 380, 380, 381, 382, 383, 386, 387, 393, 394, 400, 419, 456, 466, 487, 492, 778, 784, 785, 792, 804, 809, 824, 849, 866, 874, 883, 890, 899, 905, 908, 923], "highest_longitudinal_frequency_at_gamma_cm-1": 939, "frequencies_at_zone_boundary_cm-1": {"q = (1/2, 0, 0)": [38, 38, 49, 49, 75, 75, 102, 102, 111, 111, 120, 120, 126, 126, 127, 127, 138, 138, 160, 160, 164, 164, 166, 166, 185, 185, 217, 217, 236, 236, 263, 263, 277, 277, 296, 296, 327, 327, 345, 345, 378, 378, 380, 380, 386, 386, 388, 388, 400, 400, 414, 414, 461, 461, 490, 490, 782, 782, 798, 798, 816, 816, 848, 848, 870, 870, 893, 893, 910, 910, 917, 917], "q = (1/2, 0, 1/2)": [58, 58, 62, 62, 84, 84, 108, 108, 110, 110, 120, 120, 123, 123, 140, 140, 146, 146, 148, 148, 162, 162, 178, 178, 179, 179, 204, 204, 229, 229, 232, 232, 248, 248, 291, 291, 332, 332, 359, 359, 374, 374, 379, 379, 394, 394, 394, 394, 407, 407, 411, 411, 470, 470, 487, 487, 780, 780, 789, 789, 826, 826, 835, 835, 884, 884, 899, 899, 904, 904, 919, 919], "q = (1/2, 1/2, 0)": [66, 66, 66, 66, 76, 76, 76, 76, 102, 102, 102, 102, 124, 124, 124, 124, 161, 161, 161, 161, 184, 184, 184, 184, 198, 198, 198, 198, 226, 226, 226, 226, 290, 290, 290, 290, 339, 339, 339, 339, 377, 377, 377, 377, 386, 386, 386, 386, 399, 399, 399, 399, 489, 489, 489, 489, 790, 790, 790, 790, 821, 821, 821, 821, 875, 875, 875, 875, 924, 924, 924, 924], "q = (0, 1/2, 0)": [67, 67, 68, 68, 77, 77, 88, 88, 94, 94, 107, 107, 112, 112, 127, 127, 142, 142, 159, 159, 176, 176, 183, 183, 206, 206, 210, 210, 220, 220, 230, 230, 287, 287, 299, 299, 340, 340, 342, 342, 372, 372, 377, 377, 384, 384, 386, 386, 387, 387, 410, 410, 482, 482, 500, 500, 781, 781, 789, 789, 806, 806, 836, 836, 873, 873, 877, 877, 915, 915, 935, 935], "q = (0, 0, 1/2)": [67, 67, 80, 80, 88, 88, 108, 108, 109, 109, 118, 118, 120, 120, 130, 130, 148, 148, 158, 158, 164, 164, 168, 168, 188, 188, 192, 192, 217, 217, 244, 244, 248, 248, 287, 287, 333, 333, 355, 355, 378, 378, 383, 383, 388, 388, 395, 395, 408, 408, 410, 410, 471, 471, 487, 487, 783, 783, 790, 790, 819, 819, 839, 839, 883, 883, 899, 899, 904, 904, 920, 920], "q = (0, 1/2, 1/2)": [71, 71, 83, 83, 95, 95, 96, 96, 114, 114, 115, 115, 127, 127, 135, 135, 144, 144, 148, 148, 162, 162, 184, 184, 188, 188, 198, 198, 211, 211, 217, 217, 275, 275, 276, 276, 341, 341, 345, 345, 382, 382, 383, 383, 383, 383, 395, 395, 402, 402, 409, 409, 478, 478, 485, 485, 781, 781, 790, 790, 821, 821, 839, 839, 887, 887, 888, 888, 905, 905, 922, 922], "q = (1/2, 1/2, 1/2)": [73, 73, 73, 73, 96, 96, 96, 96, 107, 107, 107, 107, 128, 128, 128, 128, 166, 166, 166, 166, 172, 172, 172, 172, 187, 187, 187, 187, 214, 214, 214, 214, 271, 271, 271, 271, 345, 345, 345, 345, 379, 379, 379, 379, 393, 393, 393, 393, 405, 405, 405, 405, 481, 481, 481, 481, 784, 784, 784, 784, 831, 831, 831, 831, 887, 887, 887, 887, 915, 915, 915, 915]}, "dispersion_cm-1": {"(ζ, 0, 0)": {"ζ = 0": [0, 0, 0, 48, 66, 74, 83, 95, 99, 107, 112, 117, 123, 127, 136, 138, 147, 149, 153, 156, 161, 185, 189, 190, 191, 197, 202, 207, 208, 244, 244, 269, 278, 284, 291, 303, 316, 341, 342, 348, 374, 380, 381, 381, 383, 386, 387, 393, 394, 400, 408, 419, 456, 466, 487, 492, 778, 784, 792, 804, 809, 824, 845, 849, 866, 874, 890, 899, 905, 908, 909, 923], "ζ = 1/4*": [22, 27, 46, 53, 63, 74, 77, 107, 108, 109, 115, 117, 125, 128, 128, 138, 138, 152, 153, 158, 166, 173, 173, 176, 181, 194, 209, 216, 225, 242, 249, 271, 274, 282, 292, 300, 319, 335, 344, 347, 375, 380, 380, 381, 383, 386, 386, 393, 397, 401, 409, 418, 457, 464, 488, 492, 780, 783, 794, 802, 811, 822, 846, 849, 868, 873, 891, 896, 909, 910, 910, 922], "ζ = 1/2": [38, 38, 49, 49, 75, 75, 102, 102, 111, 111, 120, 120, 126, 126, 127, 127, 138, 138, 160, 160, 164, 164, 166, 166, 185, 185, 217, 217, 236, 236, 263, 263, 277, 277, 296, 296, 327, 327, 345, 345, 378, 378, 380, 380, 386, 386, 388, 388, 400, 400, 414, 414, 461, 461, 490, 490, 782, 782, 798, 798, 816, 816, 848, 848, 870, 870, 893, 893, 910, 910, 917, 917]}, "(0, ζ, 0)": {"ζ = 0": [0, 0, 0, 48, 66, 83, 83, 95, 99, 107, 112, 117, 119, 123, 136, 138, 142, 149, 153, 161, 162, 188, 189, 190, 191, 192, 202, 207, 208, 231, 244, 257, 269, 278, 291, 316, 330, 341, 342, 348, 374, 380, 381, 381, 382, 383, 386, 387, 393, 394, 400, 419, 456, 487, 492, 508, 778, 784, 785, 792, 804, 809, 824, 849, 866, 874, 883, 899, 905, 908, 923, 939], "ζ = 1/4*": [33, 36, 52, 55, 80, 81, 85, 100, 103, 104, 105, 108, 114, 117, 119, 134, 135, 154, 156, 164, 170, 183, 188, 191, 194, 195, 204, 205, 219, 223, 236, 247, 275, 288, 292, 309, 335, 340, 341, 346, 375, 376, 377, 379, 383, 383, 386, 386, 391, 393, 405, 412, 467, 491, 491, 506, 779, 784, 785, 791, 804, 808, 827, 846, 869, 875, 879, 886, 909, 915, 929, 938], "ζ = 1/2": [67, 67, 68, 68, 77, 77, 88, 88, 94, 94, 107, 107, 112, 112, 127, 127, 142, 142, 159, 159, 176, 176, 183, 183, 206, 206, 210, 210, 220, 220, 230, 230, 287, 287, 299, 299, 340, 340, 342, 342, 372, 372, 377, 377, 384, 384, 386, 386, 387, 387, 410, 410, 482, 482, 500, 500, 781, 781, 789, 789, 806, 806, 836, 836, 873, 873, 877, 877, 915, 915, 935, 935]}, "(0, 0, ζ)": {"ζ = 0": [0, 0, 0, 48, 66, 74, 83, 95, 102, 107, 112, 117, 119, 123, 127, 136, 139, 149, 153, 156, 185, 189, 190, 191, 192, 198, 202, 207, 215, 231, 244, 257, 276, 278, 291, 303, 316, 341, 342, 348, 374, 380, 381, 382, 383, 386, 387, 393, 394, 400, 402, 435, 456, 466, 487, 492, 778, 785, 792, 795, 804, 809, 841, 849, 866, 883, 890, 899, 905, 908, 923, 924], "ζ = 1/4*": [44, 44, 68, 68, 70, 88, 89, 92, 101, 112, 118, 122, 124, 124, 126, 137, 144, 145, 156, 156, 173, 177, 181, 181, 190, 192, 195, 203, 213, 225, 244, 254, 256, 258, 291, 296, 331, 333, 340, 360, 379, 380, 382, 384, 384, 387, 388, 395, 395, 404, 406, 429, 460, 474, 479, 494, 781, 785, 788, 793, 812, 816, 839, 845, 874, 882, 893, 898, 904, 915, 916, 923], "ζ = 1/2": [67, 67, 80, 80, 88, 88, 108, 108, 109, 109, 118, 118, 120, 120, 130, 130, 148, 148, 158, 158, 164, 164, 168, 168, 188, 188, 192, 192, 217, 217, 244, 244, 248, 248, 287, 287, 333, 333, 355, 355, 378, 378, 383, 383, 388, 388, 395, 395, 408, 408, 410, 410, 471, 471, 487, 487, 783, 783, 790, 790, 819, 819, 839, 839, 883, 883, 899, 899, 904, 904, 920, 920]}}, "density_of_states": {"bin_width_cm-1": 50, "percent_of_modes": [1, 9, 14, 13, 7, 6, 5, 14, 4, 6, 0, 0, 0, 0, 0, 6, 6, 6, 6]}, "mean_frequency_cm-1": 379, "mean_frequency_by_element_cm-1": {"Mn": 173, "Se": 338, "O": 441}, "debye_temperature_of_the_mean_frequency_K": 728, "widest_gap_cm-1": 270, "branch_groups": [{"branches": 40, "range_cm-1": [0, 361], "kinetic_energy_percent": {"O": 53, "Mn": 28, "Se": 18}}, {"branches": 12, "range_cm-1": [372, 435], "kinetic_energy_percent": {"O": 84, "Se": 13}}, {"branches": 4, "range_cm-1": [456, 508], "kinetic_energy_percent": {"O": 80, "Se": 15}}, {"branches": 8, "range_cm-1": [778, 849], "kinetic_energy_percent": {"O": 86, "Se": 14}}, {"branches": 8, "range_cm-1": [867, 939], "kinetic_energy_percent": {"O": 83, "Se": 17}}], "zero_point_energy_meV_per_atom": 70.6, "vibrational_free_energy_meV_per_atom": {"50 K": 70, "100 K": 68, "200 K": 57, "298 K": 39, "600 K": -53, "1000 K": -228}, "vibrational_entropy_J_per_K_mol_atoms": {"50 K": 1.9, "100 K": 6.2, "200 K": 14.6, "298 K": 21.4, "600 K": 35.9, "1000 K": 47.9}, "isochoric_heat_capacity_J_per_K_mol_atoms": {"50 K": 3.9, "100 K": 9.0, "200 K": 15.2, "298 K": 18.5, "600 K": 22.7, "1000 K": 24.0}, "isochoric_specific_heat_at_298_K_J_per_g_K": 0.561, "mean_on_site_force_constant_N_per_m": {"Mn": 128, "Se": 930, "O": 257}, "rms_displacement_along_one_axis_at_298_K_Å": {"Mn": 0.107, "Se": 0.083, "O": 0.112}, "rms_displacement_along_one_axis_at_0_K_Å": {"Mn": 0.049, "Se": 0.037, "O": 0.063}, "rms_displacement_by_axis_at_298_K_Å": {"Mn": {"a": 0.107, "b": 0.097, "c": 0.116}, "Se": {"a": 0.076, "b": 0.09, "c": 0.083}, "O": {"a": 0.112, "b": 0.108, "c": 0.115}}}, "ground_state": {"method": "r²SCAN+U", "program": "dft", "energy_above_hull_meV_per_atom": 61, "magnetic_order": "antiferromagnetic"}, "notes_on_the_results": {"notes": ["The zone's boundary is listed only where a wave doubles the cell. The softest mode there has 38% of its kinetic energy on Se, 35% on O and 27% on Mn, and moves the atoms mostly along c. O moves furthest.", "The forces are those of its calculated antiferromagnetic order at 0 K."]}, "run_times": {"this_property": ["r²SCAN+U single point, 97 runs (spin-polarised): from 22 s (24 atoms, 64 k-points) to 1.7 min (48 atoms, 32 k-points) on 16 vCPUs (AMD EPYC), summing to 93 min.", "r²SCAN+U single point, 37 runs (96 atoms, 16 k-points, spin-polarised): 75 s to 2.3 min each on 16 vCPUs (AMD EPYC), summing to 68 min.", "PBEsol+U single point (24 atoms, 36 k-points, spin-polarised): 21 s on 4 vCPUs (AMD EPYC).", "PBEsol+U single point (24 atoms, 120 k-points, spin-polarised): 14 s on 16 vCPUs (AMD EPYC).", "PBEsol+U relaxation (24 atoms, 36 k-points, spin-polarised, 6 steps): 14 s on 16 vCPUs (AMD EPYC).", "PBEsol+U single point with band energies, 2 runs (24 atoms, 120 k-points, spin-polarised): 22 s (bands at 25 k-points) and 28 s (bands at 75 k-points) on 16 vCPUs (AMD EPYC).", "PBEsol+U DFPT permittivity and Born charges with their ground state (24 atoms, 48 k-points, 192-point k-mesh for the field's response in a reduced basis, spin-polarised): 5.0 min on 16 vCPUs (AMD EPYC).", "phonopy, phonon spectrum and thermal properties from given force constants (24 atoms): 4 s on 4 vCPUs (AMD EPYC).", "phonopy, phonon density of states from given force constants (24 atoms): 2 s on 4 vCPUs (AMD EPYC).", "phonopy, phonon dispersion from given force constants (24 atoms): 2 s on 4 vCPUs (AMD EPYC).", "Together these used 45 vCPU-hours."]}}